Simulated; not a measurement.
{"formula": "Pd5Te", "space_group": "C2/m", "property": "relaxed structure and formation energy", "method": {"name": "r²SCAN", "program": "dft", "known_error": "On alloys and other crystals with few anions or none in our tests, it missed measured formation enthalpies by 0.05 eV per atom and volumes by 1.5% on average. Its competing phases and elements may have used one too. Put on one zero, their energies agreed within 0.13 meV per atom in nine of ten, but about one magnetic run in fifty ended in another state."}, "notes": ["A learned potential took the relaxation's first steps, and DFT finished it. No distortion of lower symmetry was looked for, except any that an order of spins or orbitals brings, so the crystal may be unstable against one.", "The values with spin–orbit coupling rest on a further run, with no atom moved. All the others leave it out.", "The hull is built from a list of measured and predicted phases of these elements, in the same method. Most of those were relaxed by a learned potential and then loosely by DFT, which in a few left the potential's cell as it was.", "In our tests the cohesive energies of 22 transition metals missed by 0.4 eV per atom on average, and a compound carries its elements' errors in proportion.", "The states at the Fermi level are averaged over about 0.1 eV.", "A label such as Pd1 counts that element's sites, in the structure's order.", "The formation energy is relative to fcc Pd (ferromagnetic in r²SCAN, unlike the real metal; the moments lower it by about 10 meV per atom) and trigonal Te."], "structure": {"cell": {"a": 9.335, "b": 4.458, "c": 5.48, "beta": 121.8}, "sites": [["Pd", "2a", 0, 0, 0], ["Pd", "4i", 0.3185, 0, 0.6792], ["Pd", "4i", 0.3488, 0, 0.1968], ["Te", "2c", 0, 0, 0.5]], "relaxed_in": "r²SCAN", "before_relaxation": {"source": "a calculated one from the Alexandria database", "space_group": "C2/m", "cell": {"a": 9.484, "b": 4.513, "c": 5.544, "beta": 123.17}, "sites": [["Pd", "2a", 0, 0, 0], ["Pd", "4i", 0.3199, 0, 0.6783], ["Pd", "4i", 0.348, 0, 0.1953], ["Te", "2c", 0, 0, 0.5]]}}, "values": {"formation_energy_eV_per_atom": -0.187, "energy_above_hull_meV_per_atom": 21, "cohesive_energy_eV_per_atom": 3.98, "band_gap_eV": 0.0, "states_at_fermi_level_per_eV_per_atom": 0.67, "unenhanced_sommerfeld_coefficient_mJ_per_K2_per_mol_of_atoms": 1.58, "density_g_per_cm3": 11.3, "volume_Å3_per_atom": 16.15, "magnetic_order": "none", "formation_energy_with_spin_orbit_eV_per_atom": -0.178, "band_gap_with_spin_orbit_eV": 0.0, "states_at_fermi_level_with_spin_orbit_per_eV_per_atom": 0.68, "dimensions_of_bonding": 3, "is_polar": false, "nearest_neighbours_Å": {"Pd–Te": 2.59}, "neighbours": {"Pd1": "2 Te at 2.74 Å and 10 Pd (4 at 2.79, 2 at 2.84 and 4 at 3.12 Å)", "Pd2": "1 Te at 2.59 Å and 9 Pd at 2.70 to 3.00 Å [2 more Te at 3.25 Å]", "Pd3": "2 Te at 2.69 Å and 11 Pd at 2.70 to 3.12 Å [1 more Te at 3.48 Å]", "Te": "8 Pd (2 at 2.59, 4 at 2.69 and 2 at 2.74 Å) [TePd₈ cube]"}, "lowest_mixture_of_other_formulas": [{"formula": "Pd13Te3", "space_group": "Fd-3m", "share_of_atoms": 0.889, "formation_energy_eV_per_atom": -0.216, "structure_is_from": "the Materials Project"}, {"formula": "Pd", "share_of_atoms": 0.111}], "energy_above_that_mixture_meV_per_atom": 5}, "measured": ["Measured on Pd5Te (phase not stated): band gap 0 eV (a metal, no gap)."], "notes_on_the_results": {"notes": ["The crystal lies 21 meV per atom above another structure of this formula, one built by analogy with a form of Pd₅As, in space group C2/m too but with its atoms arranged differently. That structure has a formation energy of −0.208 eV per atom and 16.2 Å³ per atom, and is listed with 12 atoms in its primitive cell. On its own mesh of k-points, that structure's gap is zero in r²SCAN.", "The relaxed crystal is itself among the listed phases, one from Alexandria.", "No lower state came from starting with parallel spins."]}, "run_times": {"relaxation_and_ground_state": ["The learned potential PET-MAD, first guess at the structure, which DFT may not use (6 atoms): 9 s on 4 vCPUs (Intel Xeon).", "r²SCAN single point, 5 runs (6 atoms): from 10 s (384 k-points, light settings) to 25 s (972 k-points) on 4 vCPUs (AMD EPYC), summing to 80 s.", "r²SCAN relaxation, 2 runs (6 atoms, 5 steps): 11 s (400 k-points) and 17 s (972 k-points) on 16 vCPUs (AMD EPYC).", "r²SCAN single point with band energies (6 atoms, 480 k-points, bands at 636 k-points): 13 s on 16 vCPUs (AMD EPYC).", "r²SCAN single point with density of states (6 atoms, 196 k-points, 1,568-point k-mesh for the density of states): 11 s on 16 vCPUs (AMD EPYC).", "r²SCAN+SOC single point with density of states (6 atoms, 196 k-points, 1,568-point k-mesh for the density of states): 26 s on 16 vCPUs (AMD EPYC).", "Together these used 27 vCPU-minutes."]}}